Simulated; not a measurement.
{"formula": "Ti2Si", "space_group": "Pnma", "property": "altermagnetism and spin splitting", "method": {"name": "r²SCAN", "program": "dft", "known_error": "Its classing of a given order agreed with a second analysis for all 137 antiferromagnets in our tests, so it is as sure as the calculated order and structure."}, "notes": ["The remaining notes are on the crystal's structure and ground state.", "r²SCAN can give a metal moments that are too large, or that the real one lacks, and can choose the wrong order."], "caution": "The crystal's structure or ground state is in some doubt; see the notes after the results.", "structure": {"cell": {"a": 6.67, "b": 3.505, "c": 8.131}, "sites": [["Ti", "4c", 0.0495, 0.25, 0.1673], ["Ti", "4c", 0.1297, 0.25, 0.5667], ["Si", "4c", 0.2424, 0.25, 0.8647]], "relaxed_in": "r²SCAN", "starting_structure": "a calculated one from the Alexandria database"}, "values": {"is_altermagnet": false, "largest_spin_moment_within_a_sphere_μB": 0.6, "best_other_order_less_best_altermagnet_meV_per_magnetic_atom": -8.3}, "ground_state": {"method": "r²SCAN", "program": "dft", "energy_above_hull_meV_per_atom": 55, "magnetic_order": "antiferromagnetic", "kind_of_order_is_decided_in_this_method": false}, "notes_on_the_results": {"notes": ["In the calculated order, spins are parallel out to 2.88 Å, and opposed in all of the Ti1–Ti2 pairs at 3.03 Å and in all at 3.29 Å. That leaves out the Ti atoms with smaller moments. An element's sites are numbered as they come in the structure. The real crystal's pattern can be another.", "It isn't an altermagnet, since a translation takes one spin's atoms to the other's, which makes the two spins' bands the same at every k-point. Of the orders that were searched, the best altermagnet lies 8.3 meV per magnetic atom higher. That compares the best order of each sort on the structure and k-points of the search's rougher runs, and so leaves out what each gains by relaxing.", "The remaining notes are on the crystal's structure and ground state.", "The crystal lies 55 meV per atom above another structure of this formula, one built by analogy with a form of Hf₂Si, in space group I4/mcm.", "The magnetic order is undecided, since the lowest states are too close to rank with confidence.", "In its magnetic order, a distortion strains the crystal by up to 0.4% and shifts atoms by up to 0.01 Å, which is averaged out in the structure that is given."]}}